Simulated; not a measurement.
{"formula": "YBi12O20", "space_group": "I23", "property": "orbital make-up of the electronic states", "method": {"name": "r²SCAN, with Löwdin's projections of the states", "program": "our DFT code", "known_error": "In our tests on 61 crystals, our DFT code and VASP agreed within 0.05 eV on a centre and 1 point on a share nine times in ten, but another choice of orbitals often changes a share by 10 to 60% of itself, and typically moves a centre by 0.1 eV, or by 0.3 for an early metal's d and 0.7 for a metal's p."}, "notes": ["Our DFT code projects the states on free atoms' orbitals, made orthogonal by Löwdin's method, and our own script averages over energy, so counts and shares are approximate.", "A shell's centre is the mean energy of the middle 80% of its filled states, over all its element's atoms, and its marks are the means around their 10% and 90% points. Its count includes its share of the bonds, so a formally empty shell has one too.", "What a shell has below the lowest energy that is counted, as in the 2s bands of N, O and F, is left out, so its count can be short.", "Energies are from the Fermi level, and states are counted down to −12 eV, or −17 for Bi 6s. A shell may have gaps between its marks, so its centre is a mean and needn't be a level. Weight in a distant band can pull a mark far out, and the centre too.", "Densities of states are of both spins, and are converged to about 5%, except beside narrow peaks and in dips. Those at the Fermi level are averaged over about 0.1 eV, so beside a steep edge they take in its tail.", "The rest of the states lies in shells that aren't named, such as most elements' outer s, or in no orbital, as between the atoms. Most metals' empty p shells aren't projected on, so their neighbours' counts and shares take in part of that weight.", "The d shell of Y is wide enough to take in part of the neighbours' states, so its weight in the filled states and at the Fermi level can be too high.", "These states are calculated without spin–orbit coupling, which would split Bi 6p."], "caution": "The crystal's structure or ground state is in some doubt; see the notes after the results.", "structure": {"cell": {"a": 10.21}, "sites": [["Y", "2a", 0, 0, 0], ["Bi", "24f", 0.0043, 0.1742, 0.3176], ["O", "8c", 0.1684, 0.1684, 0.1684], ["O", "8c", 0.3767, 0.3767, 0.3767], ["O", "24f", 0.0146, 0.3652, 0.7462]], "relaxed_in": "r²SCAN", "starting_structure": "a calculated one from the Materials Project"}, "values": {"filled_shells": {"Y 4d": {"electrons_per_atom": 1.2, "centre_eV": -2.64, "lower_mark_eV": -6.2, "upper_mark_eV": -0.9}, "Bi 6s": {"electrons_per_atom": 1.7, "centre_eV": -8.16, "lower_mark_eV": -10.0, "upper_mark_eV": -0.8}, "Bi 6p": {"electrons_per_atom": 1.4, "centre_eV": -3.39, "lower_mark_eV": -5.0, "upper_mark_eV": -1.2}, "O 2p": {"electrons_per_atom": 5.0, "centre_eV": -2.31, "lower_mark_eV": -5.2, "upper_mark_eV": -0.6}}, "states_at_the_fermi_level_per_eV_per_atom": 0.37, "mean_states_per_eV_per_atom_in_ranges_from_the_fermi_level": {"−1.5 to 0 eV": 0.74, "−0.3 to 0 eV": 0.92, "0 to 0.3 eV": 0.1, "0 to 1.5 eV": 0.021}, "shares_at_the_fermi_level_percent": {"O 2p": 75, "Bi 6s": 17, "Bi 6p": 6, "the rest": 2}, "states_at_the_fermi_level_per_eV_per_atom_of_its_element": {"Y 4d": 0.014, "Bi 6s": 0.17, "Bi 6p": 0.061, "O 2p": 0.46}}, "ground_state": {"method": "r²SCAN", "program": "our DFT code", "energy_above_hull_meV_per_atom": 60, "magnetic_order": "none"}, "notes_on_the_results": {"notes": ["Within 1.5 eV of the Fermi level the density of states, per eV and atom and averaged over about 0.1 eV, is highest (1.40) at the lower end of that range. Within 1.5 eV of the Fermi level it is lowest (0.000) at +1.40 eV.", "The remaining notes are on the crystal's structure and ground state.", "The ground state's Fermi level lies about 0.1 eV below a gap of about 2.4 eV, with 1 hole between them for every 33 atoms. A functional without exact exchange, or a high symmetry, can spread out a carrier that the real crystal traps."]}, "run_times": {"this_property": ["Our DFT code, r²SCAN single point with density of states (33 atoms, 5×5×5 k-mesh, 9×9×9 k-mesh for the density of states): 74 s on 16 vCPUs (AMD EPYC)."]}}